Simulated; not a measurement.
{"formula": "EuS", "space_group": "Fm-3m", "property": "the elastic constants, and the bulk, shear and Young's moduli", "method": {"name": "small strains, starting from the crystal as relaxed in r²SCAN+D4", "program": "our DFT code", "run_in": "r²SCAN+D4", "as_run": ["Our DFT code strained the relaxed crystal, in r²SCAN+D4."], "in_general": "The cell is strained slightly along each independent direction, its atoms are relaxed, and the elastic constants are read from the stresses, in the ground state's own method and magnetic order. The moduli are Hill's means for a dense polycrystal at 0 K. They say how a perfect crystal gives at first, and nothing of when it yields or breaks. Our DFT code, VASP or ABINIT gives the forces and stresses, and our own scripts fit the constants to them. Outside our DFT code they also relax the atoms, and they correct VASP's stress for its cutoff.", "caveats": ["The ground state's runs didn't search the filling of the open d or f shell, so a state of lower energy, perhaps with a gap, may have been missed."]}, "notes": ["Our DFT code strained the relaxed crystal, in r²SCAN+D4."], "structure": {"cell": {"a": 5.85}, "sites": [["Eu", "4a", 0, 0, 0], ["S", "4b", 0.5, 0.5, 0.5]], "relaxed_in": "r²SCAN+D4", "starting_structure": "a measured one from the Crystallography Open Database"}, "values": {"bulk_modulus_in_GPa": 56, "shear_modulus_in_GPa": 42, "Young's_modulus_in_GPa": 101}, "notes_on_the_results": {"notes": ["Elastic constants in GPa (atoms relaxed under strains of about 2%): C₁₁ = 147, C₁₂ = 10.1, C₄₄ = 30.1.", "A polycrystal, by Hill's mean: bulk modulus 55.7 GPa, shear modulus 42.1 GPa, Young's modulus 101 GPa, Poisson's ratio 0.20.", "A scan of these strained cells with the program dftd4 found no sharp step in D4."]}, "run_times": {"this_calculation": ["Our DFT code, r²SCAN+D4 relaxation in a fixed cell for the elastic constants, 3 runs (2 atoms, 20×20×20 k-mesh, spin-polarised, 1 step): 22 to 92 s each on 16 vCPUs (Intel Xeon), summing to 2.4 min.", "dftd4, D4 dispersion coefficients under strain (2 atoms): 1 s on 4 vCPUs (AMD EPYC).", "Together these used 39 vCPU-minutes."]}}